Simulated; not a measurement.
{"property": "charge levels of a point defect", "host": "bixbyite Y₂O₃", "formula": "Y2O3", "space_group": "Ia-3", "defect": "Al on a site of Y", "symbol": "Al_Y", "method": "The defects' values and the gaps are calculated by DFT, and not measured. The main ones are the hybrid HSE06's, with PBE0's and r²SCAN's beside them where those were obtained. The program is the DFT code, a plane-wave PAW code, at 420 eV, with one mean-value k-point in each supercell. In every functional the cell is held at r²SCAN's lattice, and the host's sites and the distances between them are r²SCAN's. At each charge r²SCAN relaxed many starts in the small cell (sites, bonds made or broken, spins and random moves), and the best of those in the main cell. HSE06 then relaxed the best few at the charges that might be stable, with further starts where a carrier might settle on one atom. PBE0, whose gap is wider, relaxed HSE06's lowest states again. Charged cells have Kumagai and Oba's correction (Phys. Rev. B 89, 195205), by our own code, with the static permittivity. Band edges are the perfect crystal's in the same functional, a hybrid's from a coarse mesh plus r²SCAN's change to a fine one, and they aren't shifted to the measured gap. As a check of the size, r²SCAN's lowest structures were relaxed again in the large cell. There is no spin–orbit coupling, dispersion term or vibrational energy. Each run's spin is collinear and fixed. Open shells with no net spin were tried only on dangling bonds in a covalent crystal, or where some moments had turned over by themselves. Holes on separate anions were mostly tried only with parallel spins, so their net spin is undecided.", "known_error": "Against 60 measured levels of pairs, most of them in Si and none a deep one in an oxide, this method's HSE06 missed by 0.09 eV on average and by at most 0.42, so close levels or spins may be in the wrong order, and 14 of the 60 came out metastable or at or beyond a band's edge. Against 18 measured binding energies HSE06 missed by 0.21 eV on average and by at most 0.74, nearly always binding too strongly. Other functionals' values weren't checked against measurements. Levels in wide-gap oxides and nitrides are probably less sure, since they move with the share of exact exchange. The large cell moved about 95% of r²SCAN's levels and bindings by 0.09 eV or less, though it tends to move a layered host's further. Searching 61 defects again, with three times the random moves, found a lower state in HSE06 for 5 of them, by 0.2 to 0.5 eV, and at 7 of 183 stable charges.", "definitions": "Each charge has the lowest sites, shape and spin that were found for it, so a level may join states on unlike sites. Levels are thermodynamic. Stable charges, structures and unlabelled values are HSE06's. A level at or just beyond an edge is of a localised state, and may lie inside the real gap, above all where HSE06's is too narrow. Another functional's values are for the same charges, from its own valence band, and may lie outside its own gap. They're left out where no such state was obtained in it, or its lowest isn't counted. A state isn't counted if a carrier has over 30% of its weight spread on the far half of the atoms, so shallow, hydrogen-like levels are missing, and such a donor or acceptor shows as charged across the gap. Nor is one in which the host breaks down at an extreme charge, by joining its anions with more holes than the parts bring or by further atoms leaving their sites, though most that have a milder charge's shape do count, as do most pairs with v_O at +2. Such states weren't searched in full. A state's energy is its cell's less the perfect cell's, with its electrons exchanged at the valence band's top and no reservoir for its atoms. Its nearest atoms are in Å from its middle. An atom's moment is the spin in its share of the cell, which can be a neighbour's dangling bond's. A small v is a vacancy.", "notes_with_values_in_HSE06_unless_they_name_another_method": ["Some of these results are doubtful; see the notes after them."], "band_gap_eV": {"HSE06": 5.66, "PBE0": 6.38, "r2SCAN": 4.68}, "stable_charges_in_HSE06": [2, 1, 0, -1], "charge_transition_levels": [{"transition": "(+2/+1)", "above_valence_band_eV": {"HSE06": 0.62, "PBE0": 1.0, "r2SCAN": -0.03, "r2SCAN_in_the_large_cell": -0.04}, "below_conduction_band_in_HSE06_eV": 5.04}, {"transition": "(+1/0)", "above_valence_band_eV": {"HSE06": 0.87, "PBE0": 1.25, "r2SCAN": 0.23, "r2SCAN_in_the_large_cell": 0.23}, "below_conduction_band_in_HSE06_eV": 4.79}, {"transition": "(0/-1)", "above_valence_band_eV": {"HSE06": 5.31, "PBE0": 5.7, "r2SCAN": 4.52, "r2SCAN_in_the_large_cell": 4.51}, "below_conduction_band_in_HSE06_eV": 0.35}], "states": [{"method": "HSE06", "charge": 2, "stable_for_fermi_levels_eV": [0.0, 0.62], "net_spin_μB": 2, "structure": "One Al lies 0.30 Å from a 6-fold site of Y, with 4 O at 1.82 to 1.86 Å. Its largest moments, in μB, are 0.82 on O, 0.82 on O and 0.10 on O.", "energy_eV": {"HSE06": 3314.966}, "of_which_Kumagai_Oba_correction_eV": 0.25, "nearest_atoms": ["Al 0.00 0.00 0.00", "O 1.11 0.98 -1.06", "O 1.11 -0.98 1.06", "O -0.97 -1.07 -1.16", "O -0.97 1.07 1.16", "O -1.76 -1.77 1.45", "O -1.76 1.77 -1.45"]}, {"method": "HSE06", "charge": 1, "stable_for_fermi_levels_eV": [0.62, 0.87], "net_spin_μB": 1, "structure": "One Al lies on a 6-fold site of Y, with 4 O at 1.82 to 1.88 Å. Its largest moments, in μB, are 0.81 on O.", "energy_eV": {"HSE06": 3315.588}, "of_which_Kumagai_Oba_correction_eV": 0.016, "nearest_atoms": ["Al 0.00 0.00 0.00", "O 1.18 -0.93 1.03", "O 1.13 1.00 -1.07", "O -0.90 1.19 1.12", "O -0.91 -1.03 -1.28", "O -1.67 -1.65 1.45", "O -1.74 1.80 -1.45"], "next_state_found": {"method": "HSE06", "higher_by_eV": {"HSE06": 0.22}, "net_spin_μB": 1, "structure": "One Al lies on a 6-fold site of Y, with 6 O at 1.92 to 2.12 Å. Its largest moments, in μB, are 0.52 on O and 0.45 on O."}}, {"method": "HSE06", "charge": 0, "stable_for_fermi_levels_eV": [0.87, 5.31], "net_spin_μB": 0, "structure": "One Al lies on a 6-fold site of Y, with 4 O at 1.85 to 1.89 Å.", "energy_eV": {"HSE06": 3316.456}, "of_which_Kumagai_Oba_correction_eV": 0, "nearest_atoms": ["Al 0.00 0.00 0.00", "O 1.19 0.96 -1.04", "O 1.19 -0.96 1.04", "O -0.85 1.14 1.25", "O -0.85 -1.14 -1.25", "O -1.68 1.69 -1.47", "O -1.68 -1.70 1.47"], "next_state_found": {"method": "HSE06", "higher_by_eV": {"HSE06": 0.05}, "net_spin_μB": 0, "structure": "One Al lies on a 6-fold site of Y, with 6 O at 2.04 to 2.05 Å."}}, {"method": "HSE06", "charge": -1, "stable_for_fermi_levels_eV": [5.31, 5.66], "net_spin_μB": 1, "structure": "One Al lies on a 6-fold site of Y, with 4 O at 1.85 to 1.89 Å. Its largest moments, in μB, are 0.20 on Y.", "energy_eV": {"HSE06": 3321.766}, "of_which_Kumagai_Oba_correction_eV": 0.185, "nearest_atoms": ["Al 0.00 0.00 0.00", "O -0.84 -1.16 -1.17", "O 1.20 0.96 -1.04", "O 1.18 -0.97 1.05", "O -0.86 1.12 1.26", "O -1.66 1.64 -1.48", "O -1.72 -1.74 1.50", "Y -2.46 -0.05 -2.68"], "next_state_found": {"method": "HSE06", "higher_by_eV": {"HSE06": 0.06}, "net_spin_μB": 1, "structure": "One Al lies on a 6-fold site of Y, with 6 O at 1.93 to 2.09 Å. No atom near it has a moment of 0.1 μB."}}], "search": {"charges_tried": [-4, -3, -2, -1, 0, 1, 2], "r2SCAN_relaxations_in_the_small_cell": 430, "r2SCAN_relaxations_in_the_main_cell": 47, "HSE06_relaxations": 30}, "host_crystal": {"lattice": "relaxed in r²SCAN", "primitive_cell_Å": ["5.3046 5.3046 5.3046", "5.3046 -5.3046 -5.3046", "-5.3046 5.3046 -5.3046"], "atoms_Å": ["Y 0.0000 0.0000 0.0000", "Y 0.0000 5.3046 0.0000", "Y 0.0000 0.0000 -5.3046", "Y 5.3046 0.0000 0.0000", "Y -2.3069 5.3046 -2.6523", "Y 7.6115 0.0000 -2.6523", "Y 2.3069 0.0000 -2.6523", "Y 2.9977 5.3046 -2.6523", "Y 2.6523 2.9977 0.0000", "Y 2.6523 2.3069 -5.3046", "Y 7.9569 2.3069 0.0000", "Y -2.6523 2.9977 -5.3046", "Y 0.0000 2.6523 -7.6115", "Y 5.3046 2.6523 2.3069", "Y 5.3046 2.6523 -2.9977", "Y 0.0000 2.6523 -2.3069", "O 1.0434 1.4936 -3.9266", "O 4.2612 3.8110 -1.3780", "O -1.0434 3.8110 -3.9266", "O 6.3480 1.4936 -1.3780", "O 1.0434 9.1156 -1.3780", "O 4.2612 -3.8110 -3.9266", "O -1.0434 6.7981 -1.3780", "O 6.3480 -1.4936 -3.9266", "O 1.3780 6.3480 -3.8110", "O 3.9266 -1.0434 -1.4936", "O 1.3780 4.2612 -1.4936", "O 3.9266 1.0434 -3.8110", "O 3.9266 6.3480 3.8110", "O 1.3780 -1.0434 -9.1156", "O 3.9266 4.2612 1.4936", "O 1.3780 1.0434 -6.7981", "O 1.4936 6.6826 1.0434", "O 3.8110 -1.3780 -6.3480", "O 3.8110 6.6826 -1.0434", "O 1.4936 -1.3780 -4.2612", "O 3.8110 3.9266 -4.2612", "O 1.4936 1.3780 -1.0434", "O 1.4936 3.9266 -6.3480", "O 3.8110 1.3780 1.0434"], "static_permittivity_in_r2SCAN_xx_yy_zz": [12.8, 12.8, 12.8], "supercells": {"small": {"atoms": 80, "nearest_image_Å": 10.6}, "main": {"atoms": 160, "nearest_image_Å": 15, "matrix": [[-1, 1, 0], [0, -1, 1], [1, 2, 1]], "k_point": [-0.02, -0.23, -0.25]}, "large": {"atoms": 320, "nearest_image_Å": 18.4}}}, "notes_on_the_results": {"notes_with_values_in_HSE06_unless_they_name_another_method": ["As the cell gives it, Al_Y would also take the charge -2 within 0.3 eV of the conduction band. That isn't counted, as those electrons may be the host's own, and so may those of any level as near to that band.", "In HSE06 the host traps a hole by itself, 0.13 eV from the band's edge, so a further one that a defect holds no more than 0.05 eV deeper isn't counted."]}, "run_times": ["search of many r²SCAN relaxations, four at a time, in the small cell, 7 runs (80 atoms): 1,032 to 1,996 s each on 16 vCPUs (AMD EPYC).", "r²SCAN relaxation, in the main cell, 48 runs: 56 to 401 s each on 8 vCPUs (AMD EPYC).", "HSE06 band edges, in the primitive cell (40 atoms): 18 s on 32 vCPUs (AMD EPYC).", "r²SCAN band edges, in the primitive cell, 2 runs (40 atoms): 7 to 10 s each on 32 vCPUs (AMD EPYC).", "HSE06 relaxation, in the main cell, 31 runs: 6 to 31 s each on one H100.", "r²SCAN relaxation, in the large cell, 7 runs: 5 to 16 s each on one H100.", "PBE0 relaxation, in the main cell, 7 runs: 6 to 17 s each on one H100.", "PBE0 band edges, in the primitive cell (40 atoms): 13 s on 32 vCPUs (AMD EPYC)."]}